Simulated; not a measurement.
{"formula": "NdAl3Br12", "space_group": "P3_121", "property": "Bader charges", "method": {"name": "r²SCAN+rVV10, with Bader's analysis of the density", "program": "our DFT code", "known_error": "In our tests on ten compounds of lanthanides with 4f in the core, our DFT code's charge on the lanthanide was 0.03 to 0.08 e higher than VASP's, and no other element's differed by more."}, "notes": ["A Bader charge is not an oxidation state: in a salt it's usually smaller, and in an alloy it also counts how the atoms share the space.", "Our own script averages the atoms' charges, and gives any maximum of the density on a bond between two like atoms of a non-metal or metalloid to those atoms.", "The remaining notes are on the crystal's structure and ground state.", "Nd is calculated as trivalent, with its 4f electrons held in the core, so their moment and levels are left out. Its PAW file is pslibrary's, regenerated with an added f projector that was set by agreement with VASP.", "The gap in r²SCAN+rVV10 is usually too narrow, but the 4f levels that are left out, above all Pr's and Tb's, can really lie inside a wide gap, and make the real one narrower still."], "structure": {"cell": {"a": 10.277, "c": 18.317}, "sites": [["Nd", "3a", 0.274, 0, "1/3"], ["Al", "3b", 0.8944, 0, "5/6"], ["Al", "6c", 0.3108, 0.6795, 0.6085], ["Br", "6c", 0.0302, 0.7834, 0.0632], ["Br", "6c", 0.075, 0.8739, 0.4702], ["Br", "6c", 0.0783, 0.5039, 0.5527], ["Br", "6c", 0.1171, 0.417, 0.9796], ["Br", "6c", 0.2123, 0.4971, 0.2024], ["Br", "6c", 0.2366, 0.7009, 0.3778]], "relaxed_in": "r²SCAN+rVV10", "starting_structure": "a calculated one from the Materials Project"}, "values": {"mean_charges_e": {"Nd": 2.04, "Al": 2.36, "Br": -0.76}, "mean_basin_volumes_Å3": {"Nd": 19.1, "Al": 5.3, "Br": 41.0}}, "ground_state": {"method": "r²SCAN+rVV10", "program": "our DFT code", "energy_above_hull_meV_per_atom": 11, "magnetic_order_without_4f_moments": "none"}, "notes_on_the_results": {"notes": ["The basins leave out 6% of the cell, where the density is under 0.001 electrons per bohr³."]}, "run_times": {"this_property": ["Our DFT code, r²SCAN+rVV10 single point with Bader charges (48 atoms, 36 k-points): 62 s on 16 vCPUs (AMD EPYC)."]}}